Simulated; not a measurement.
{"material": "amorphous B₅₂Si₄₈ oxide", "family": "silicate glasses and oxynitrides", "design": {"base": "B", "second": "Si", "second_percent": 48, "third": null, "third_percent": 0, "fourth": null, "fourth_percent": 0, "nitrogen": 0}, "nominal_atomic_percent": {"B": 18.98, "O": 63.5, "Si": 17.52}, "method": "One cell of this glass, which learned potentials quenched from the melt and DFT then relaxed. One cell's values scatter about the glass's. Springs kept the hot anions from pairing. So fast a quench leaves more disorder than a real glass has, and the composition may really crystallise or unmix. VASP then calculated the cells in r²SCAN+rVV10 at one k-point, without spin. A learned potential proposes how the ions follow a strain or a field, and directions in which it slides are pinned. That can leave one cell's modulus a fifth too high. The moduli are Voigt's averages, an upper bound. Neighbours are counted within 1.32 times the cation's usual distance to its three nearest anions, and their means are over the cations. The mean bond length averages each kind of bond's median. The formation energy is from the elements' crystals and molecules, with no correction. The electrons' responses are plain r²SCAN's. The spectrum is of independent electrons on a finer mesh, with the empty bands raised by HSE06's shift. Tauc's line is fitted where α is 30,000 to 200,000 per cm, and no gap is given where it ends well below the cells' lowest transitions. The index is at 633 nm, from ε∞ in a finite field, with that spectrum's dispersion.", "check_against_measurements": {"summary": "Against measurements on dense films and bulk glasses of oxides and oxynitrides, this method's mean error, and its root-mean-square error in a change, were: density 1% low and 5% (45 cases); Young's modulus 18% low and 21% (29 cases); index 1% high and 3% (34 cases); dielectric constant κ 3% low and 37% (76 cases); Tauc gap 13% low and 23% (31 cases, and 1 with no value). Over amorphous materials of all sorts, they were 1% high and 2% for 50 bond lengths, and 1% high and 13% for 53 coordination numbers. No formation energy or thermal conductivity was compared.", "properties": {"density": {"bar": "met", "least_change_taken_as_resolved": "12%"}, "Young's modulus": {"bar": "missed, with an error in a change of 21% (23% among films), against a bar of 11% and 64% for predicting no change", "least_change_taken_as_resolved": "26%"}, "refractive index": {"bar": "missed, with an error in a change of 4.1% among films, against a bar of 3.5% and 19% for predicting no change", "least_change_taken_as_resolved": "7%"}, "dielectric constant κ": {"bar": "missed, with an error in a change of 37% (45% among films), against a bar of 15% and 90% for predicting no change", "least_change_taken_as_resolved": "57%"}, "Tauc gap": {"bar": "missed, with an error in a change of 23%, against a bar of 9% and 39% for predicting no change", "least_change_taken_as_resolved": "26%"}, "mean bond length": {"bar": "missed, with an error in a change of 2.7% among films, against a bar of 2% and 22% for predicting no change", "least_change_taken_as_resolved": "4%"}, "mean coordination number": {"bar": "missed, with an error in a change of 13% (15% among films), against a bar of 10% and 69% for predicting no change", "least_change_taken_as_resolved": "17%"}}}, "atoms_in_the_cell": {"B": 20, "O": 66, "Si": 18}, "density_g_per_cm3": 2.192, "youngs_modulus_gpa": 46.34, "mean_coordination": 3.5, "mean_bond_length_angstrom": 1.505, "formation_energy_ev_per_atom": -2.729, "static_dielectric_constant": 3.823, "refractive_index": 1.495, "tauc_gap_ev": 7.736, "bulk_modulus_gpa": 33.652, "shear_modulus_gpa": 18.237, "electronic_dielectric_constant": 2.212, "hse06_gap_between_levels_at_gamma_ev": 6.082, "failures": [], "structure_from_the_learned_potential": {"cubic_cell_side_angstrom": 11.097, "positions_angstrom": {"B": [[7.559, 9.359, 1.708], [4.184, 4.831, 8.689], [9.213, 3.023, 6.33], [5.088, 2.325, 1.148], [9.865, 4.05, 0.654], [1.072, 3.516, 10.588], [0.658, 10.365, 7.153], [11.093, 11.028, 0.625], [10.391, 5.062, 6.644], [7.097, 9.009, 7.268], [7.052, 6.399, 2.447], [6.43, 0.207, 6.741], [6.9, 5.214, 4.518], [9.595, 6.316, 1.99], [2.02, 3.667, 8.297], [2.431, 8.924, 8.367], [2.638, 2.858, 1.445], [8.583, 8.076, 3.552], [1.366, 1.028, 2.34], [6.146, 3.968, 9.744]], "O": [[10.703, 11.078, 10.404], [2.163, 2.99, 7.105], [5.804, 10.264, 10.046], [3.618, 2.019, 5.055], [5.482, 7.628, 10.279], [10.664, 10.906, 7.762], [4.96, 5.802, 8.033], [5.95, 8.706, 7.939], [9.222, 8.053, 4.707], [1.921, 7.648, 8.192], [0.727, 0.536, 3.556], [3.776, 9.026, 2.588], [7.963, 7.989, 6.99], [4.81, 3.898, 9.463], [0.632, 10.27, 5.807], [10.351, 3.768, 6.241], [2.843, 4.771, 8.521], [4.02, 2.997, 1.587], [6.353, 6.029, 3.522], [4.899, 0.416, 3.294], [1.779, 7.937, 1.169], [10.663, 8.003, 6.979], [8.996, 3.018, 0.501], [8.813, 2.192, 5.316], [2.465, 4.508, 4.911], [8.454, 6.79, 2.78], [8.209, 1.974, 2.765], [8.756, 1.061, 8.981], [8.099, 7.181, 10.085], [7.58, 0.804, 0.392], [1.089, 3.311, 9.222], [2.187, 3.277, 0.205], [9.389, 5.904, 6.199], [10.575, 7.966, 10.634], [4.539, 3.954, 6.383], [1.765, 10.01, 7.905], [8.93, 9.554, 9.258], [2.935, 10.539, 4.529], [8.437, 9.001, 0.737], [2.695, 6.688, 3.321], [1.882, 2.393, 2.445], [1.584, 6.937, 5.65], [4.995, 1.063, 0.574], [0.44, 1.032, 1.203], [6.232, 2.232, 4.548], [7.758, 4.25, 4.107], [1.256, 8.925, 3.564], [9.389, 5.125, 1.443], [6.639, 6.604, 1.216], [6.94, 2.886, 9.543], [4.143, 6.445, 5.539], [6.565, 1.327, 7.493], [11.025, 9.814, 1.3], [6.681, 5.109, 10.238], [11.061, 4.119, 0.069], [6.334, 2.939, 1.261], [6.375, 9.958, 1.479], [7.341, 10.272, 6.839], [5.412, 0.128, 5.853], [6.559, 5.447, 5.809], [2.525, 0.127, 1.987], [10.575, 7.211, 1.995], [0.333, 5.543, 7.402], [8.472, 3.164, 7.467], [7.906, 9.097, 3.031], [3.604, 9.085, 9.058]], "Si": [[5.064, 5.482, 6.444], [7.793, 2.203, 1.206], [3.136, 3.337, 5.838], [6.689, 6.64, 10.671], [2.712, 6.117, 4.827], [3.576, 10.606, 3.016], [6.162, 11.08, 0.302], [0.217, 8.275, 0.965], [9.298, 7.524, 6.252], [0.898, 7.05, 7.103], [1.319, 10.384, 4.361], [9.032, 8.452, 10.418], [4.983, 1.207, 4.712], [2.399, 8.154, 2.678], [9.795, 10.947, 9.108], [7.69, 2.078, 8.372], [5.177, 8.928, 9.337], [7.747, 2.611, 4.172]]}}, "structure_relaxed_by_dft": {"cubic_cell_side_angstrom": 11.044, "positions_angstrom": {"B": [[7.534, 9.338, 1.699], [4.135, 4.794, 8.707], [9.188, 2.982, 6.29], [5.064, 2.334, 1.149], [9.81, 4.074, 0.651], [1.055, 3.51, 10.555], [0.619, 10.294, 7.087], [0.025, 10.989, 0.567], [10.37, 5.023, 6.583], [7.061, 8.94, 7.232], [7.014, 6.387, 2.491], [6.395, 0.204, 6.707], [6.891, 5.155, 4.544], [9.536, 6.311, 2.011], [1.973, 3.624, 8.261], [2.414, 8.891, 8.329], [2.62, 2.859, 1.46], [8.566, 8.084, 3.564], [1.323, 1.045, 2.322], [6.094, 3.961, 9.769]], "O": [[10.692, 11.04, 10.291], [2.129, 2.939, 7.072], [5.794, 10.23, 9.957], [3.597, 1.999, 5.001], [5.403, 7.604, 10.261], [10.567, 10.871, 7.656], [4.933, 5.747, 8.044], [5.914, 8.622, 7.898], [9.243, 8.094, 4.698], [1.951, 7.595, 8.157], [0.681, 0.509, 3.524], [3.771, 8.985, 2.508], [7.929, 7.922, 6.944], [4.748, 3.89, 9.523], [0.616, 10.135, 5.745], [10.325, 3.726, 6.186], [2.803, 4.723, 8.488], [4.001, 2.994, 1.625], [6.324, 5.955, 3.545], [4.883, 0.409, 3.245], [1.792, 7.825, 1.112], [10.624, 7.962, 7.007], [8.957, 3.035, 0.473], [8.787, 2.118, 5.301], [2.446, 4.483, 4.893], [8.417, 6.775, 2.84], [8.199, 1.949, 2.735], [8.701, 1.08, 8.938], [8.01, 7.172, 10.047], [7.556, 0.808, 0.365], [1.042, 3.274, 9.192], [2.182, 3.247, 0.207], [9.399, 5.883, 6.104], [10.515, 7.89, 10.555], [4.506, 3.911, 6.372], [1.706, 9.95, 7.868], [8.88, 9.52, 9.202], [2.909, 10.472, 4.469], [8.44, 8.988, 0.747], [2.73, 6.635, 3.293], [1.843, 2.406, 2.459], [1.572, 6.908, 5.614], [4.971, 1.081, 0.551], [0.401, 1.06, 1.179], [6.215, 2.215, 4.507], [7.77, 4.209, 4.128], [1.259, 8.844, 3.489], [9.309, 5.134, 1.44], [6.61, 6.661, 1.27], [6.896, 2.902, 9.497], [4.133, 6.403, 5.547], [6.521, 1.335, 7.446], [0.007, 9.765, 1.221], [6.626, 5.089, 10.293], [11.025, 4.152, 0.104], [6.315, 2.944, 1.25], [6.341, 9.911, 1.439], [7.301, 10.213, 6.825], [5.381, 0.111, 5.808], [6.549, 5.386, 5.839], [2.496, 0.153, 1.949], [10.512, 7.21, 1.993], [0.349, 5.493, 7.379], [8.431, 3.172, 7.414], [7.868, 9.084, 3.026], [3.577, 9.093, 9.015]], "Si": [[5.049, 5.433, 6.456], [7.775, 2.201, 1.184], [3.106, 3.297, 5.81], [6.617, 6.631, 10.674], [2.714, 6.087, 4.81], [3.558, 10.557, 2.957], [6.134, 11.04, 0.271], [0.236, 8.211, 0.924], [9.285, 7.501, 6.219], [0.912, 7.003, 7.083], [1.291, 10.294, 4.306], [8.979, 8.417, 10.361], [4.965, 1.193, 4.668], [2.417, 8.079, 2.615], [9.738, 10.913, 9.027], [7.639, 2.097, 8.325], [5.141, 8.888, 9.287], [7.743, 2.57, 4.152]]}}, "run_times": ["melt and quench on the learned potential PET-MAD-S 1.6, 6 runs (96 to 104 atoms): 3,014 to 6,203 s each on 4 vCPUs (AMD EPYC, Intel Xeon).", "r²SCAN+rVV10 relaxation in VASP, 6 runs (96 to 104 atoms): 310 to 1,153 s each on 16 vCPUs (AMD EPYC, Intel Xeon).", "r²SCAN response to a field in VASP, 4 runs (96 to 104 atoms): 764 to 1,649 s each on 16 vCPUs (AMD EPYC, Intel Xeon).", "r²SCAN+rVV10 force constants in VASP, 4 runs (96 to 104 atoms): 373 to 848 s each on 16 vCPUs (AMD EPYC, Intel Xeon).", "r²SCAN+rVV10 elastic constants in VASP, 6 runs (96 to 104 atoms): 636 to 1,137 s each on 16 vCPUs (AMD EPYC, Intel Xeon).", "HSE06 levels in VASP, 4 runs (96 to 104 atoms): 110 to 167 s each on 16 vCPUs (AMD EPYC, Intel Xeon).", "r²SCAN optical spectrum in VASP, 4 runs (96 to 104 atoms): 297 to 465 s each on 16 vCPUs (AMD EPYC, Intel Xeon).", "r²SCAN response to a field in VASP (again, by damped steps, as the Born charges had missed their sum rule), 3 runs (96 to 104 atoms): 1,152 to 2,399 s each on 16 vCPUs (Intel Xeon)."]}